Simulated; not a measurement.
{"film": "TiSi2", "face": "C54-TiSi₂(111)", "precursor": "TiBr4", "co_reactants": ["SiH2Cl2"], "about": "A calculated cycle of thermal atomic layer deposition (ALD), in growth on one face of the film itself, so it says nothing of nucleation on another material. Its values are calculated, and use a measurement only where they say so. The precursor and the process may never have been tried, and volatility wasn't calculated. * marks an adsorbed species, (g) a gas and (s) a solid. Formulas show which atoms are joined, and no multiple bonds.", "caveat": "In rev-vdW-DF2's tests of this slab with Cl, CO and an adatom, a finer k-mesh than the energies' moved an energy of adsorption by up to 0.01 eV (1.1%), a wider cell (where the site was the same) by 0.006 eV (0.5%), and more held layers by 0.04 eV (3.5%), where the percentages are of those energies' mean size. The film is taken to be this form of the crystal, though it may grow in another, or be amorphous.", "series": ["Thermal ALD on C54-TiSi₂(111) with SiH2Cl2, in which the metal's precursor changes", "Thermal ALD on C54-TiSi₂(111) from TiBr4, in which the co-reactant changes", "Thermal ALD from TiBr4 and SiH2Cl2, in which the film or its face changes"], "conditions": "TiBr4 at 10 Pa for 2 s, then SiH2Cl2 at 100 Pa for 10 s, each followed by 5 s in vacuum.", "method": {"slab": "The slab was cut from the crystal at rev-vdW-DF2's lattice (a = 4.805, b = 8.267, c = 8.541 Å), and is 6.9 Å thick, with its lowest 42% of atoms held and Si outermost. In rev-vdW-DF2 it had the lowest surface energy of 26 endings of 9 low-index faces that aren't polar, each in its smallest cell, at chemical potentials midway between those of the film's equilibria with its two neighbouring solids.", "dft": "Plane-wave PAW DFT in our DFT code. Each adsorbed fragment and each step was calculated alone on a slab about 11 to 14 Å wide. Learned potentials proposed poses and paths, and rev-vdW-DF2 gave the structures and the adsorbates' harmonic vibrations. r²SCAN+rVV10, optB88-vdW and RPBE are single points on those. optB88-vdW is close kin to rev-vdW-DF2, so their agreement shows little. RPBE has no dispersion, and can leave a molecule unbound on those structures, which acts as a false barrier to its landing, so its kinetics means little for bulky precursors.", "network": "The steps were listed by rule: the loss of each ligand, the scissions of small fragments, chosen transfers of H and of ligands, and the ways to volatile products. A step outside that list may be faster. A metal complex or silane that any of our cycles doses is taken only in the pose in which it lands, even where a step makes it on the face. Some have a form that is lower by 0.2 to about 2 eV, so such a step can be far too slow.", "rates": "Harmonic transition-state theory, on the adsorbates' own modes less a saddle's lowest, with those under 50 cm⁻¹ raised to that, and ideal gases with their full entropy. There's no tunnelling, and equivalent paths count once. Diffusion and a molecule's landing in its adsorbed state are assumed to have no barrier. An atom joins or leaves a solid, with no barrier, as a bare adatom. On a flat face a lone one usually lies well above the solid, so the last ligand may leave more easily at a real step or island. A metal atom can also do so with one of the face's O, as at a kink, and in a further run with one halogen. Either can give etching, which may or may not be real. Where DFT's layers of a compound film's own elements, or of Al or Zn, gather into islands, atoms also pass straight between those and the solids, which can speed etching as well as growth, though a step's values are a lone adatom's. Other atoms first have to leave theirs.", "simulation": "Our own mean-field rate equations, with 15 sites a nm² and nothing fitted to measurements, ran from the clean face for up to 100 cycles. Residues can go on building up for thousands, so even a growth that isn't marked as still changing may later fall, or stop. By-products never return, one with a metal, Si or B but no C or H leaves no faster than its vapour pressure in that functional allows (where it isn't also a reactant, and the calculated solids and 100 Pa of O2 can make it up; RPBE's is often many powers of ten above the others', and can give false etching), and the face keeps its structure. In a cycle, residues stay on top and block the face, and a solid that their chemical potentials favour is only noted. The precursor was also run by itself, on the steps that all its cycles on this face share, and once more with its metal's carbides, nitrides, oxides and phosphides free to grow and one atomic layer of the film within reach. Any carbon of its own can also become graphite, with no barrier, in a third such run, and in no other. In those three its own O, and its N except on a nitride, are crowded as its other fragments are. No other solid has a surface of its own, so the model can miss the growth of an oxide that ends a real window. The cycles ended sooner only where they repeated exactly, or were very slow to integrate. Any others are marked as still changing if their deposit varied by over 5% plus 0.005 atoms a nm² in the last 30, unless they swing. A swing's mean can depend on the time steps. The metal and each calculated compound of the film's two elements can grow, with no barrier to nucleation or to mixing, though a bare metal atom reaches a compound only through its pure solid, and one atomic layer of the earlier film can react in each cycle, or in the whole of a reactant's run by itself. Many windows rest on that depth. Si or B that nothing takes up stays adsorbed, so its dose limits itself by assumption. Bare foreign adatoms that are under 1e-20 a site name no solid, unless the face also holds islands of them, or bare carbon chains.", "crowding": "A fragment's binding weakens as in DFT's layers of it, or of one with the same two or more atoms other than H, and steeply beyond the densest, which a small cell can make too sharp for a large ligand. Any other, and NH3, is raised by the layer's spreading pressure times its van der Waals footprint, and if it's volatile by at most its binding. Any attraction in DFT's layers is left out, unless single atoms gather into islands. A gas with a calculated vapour pressure counts as volatile above 1e-4 Pa, a sharp switch that can itself start or stop the growth. Only this cycle's own layers lend their curves, so another cycle on this face may crowd the same fragment differently. A molecule that may lie on top of the layer takes almost no room, so one that evaporates slowly can pile up past a layer. A metal complex's saddle is raised as its reactants are, and any other by the mean of its two sides. There are no hydrogen bonds between unlike species, so NH3 and H2O are hindered too much. In 5678 of our rev-vdW-DF2 calculations of a fragment or a saddle in a layer of another, made after this rule was chosen, the mean rise was 0.52 eV, and 0.80 eV by this rule, whose mean error was 0.50 eV (77% of the rises' mean size). 40% of those layers were of O, CO, Cl or F, and 75% on pure metals. A full layer can jam, since a step's products need their whole size in it, which can give a false lack of growth. Growth can be very sensitive to those sizes: making one residue 7% smaller cut one cycle's a hundredfold, and giving fragments that differ only in H their own sizes, in place of one, moved some onsets by over 200 K, in several functionals alike. The model also assumes that H crowds only H, that bare metal atoms crowd only each other, that a co-reactant's own O, N, halogen, Si, B, Al or Zn species crowd only each other (but for O beside a halide or oxide precursor), and that all the rest crowd each other. In DFT's layers those groups do crowd each other. The assumption stands in for a real layer's defects and for reactions on top of it, so the groups' amounts can add up to more than a real face holds. One further run has a single group."}, "checks_against_measurements": ["This model missed our pass mark against published processes (70% of each outcome right, and temperatures within 50 K, better than guessing their median and 75% in order). So did an earlier version, whose cases guided its changes. It ran at its own doses, on flat faces, and is fitted to no case, but wasn't built blind to any. Growth counted, self-limited or not, at any temperature that the paper tried, unless one foreign solid stayed favoured. The figures are rev-vdW-DF2's. Its new cases are too few for a pass. Of 6 processes that grew the metal, it grew it in 3, but all of those are just old cases with one more dose. In 6 that grew an oxide or a nitride, it grew no metal, but nothing else either. For 7 precursors, its temperatures of decomposition were a mean 219 K from the published ones (42% of the absolute temperature; +162 K with its sign), or 120 K (23%; +40 K) if their carbon can become graphite, against 85 K for guessing their median. Many of the published ones are only upper bounds, and one is disputed. On the old cases, which are no test of the changes, it grew the metal in 19 of the 24 that did (RPBE in 4, and rev-vdW-DF2 in 2 if every adsorbate crowds every other), and wrongly in 3 of the 11 that didn't. It was off by 78 K (16%; +58 K) in 18 lowest reported temperatures of growth, against 47 K for guessing, and by 267 K (50%; +255 K) in 8 of decomposition, or 126 K (24%; +37 K) with graphite, against 86 K. Temperatures outside 50 to 650 °C count as those ends, and without graphite 9 of the 15 precursors didn't decompose below 650 °C. Most of the processes that grew the metal burn the ligands of Ru, Rh or Ir, and none confirms the model's growth from a chloride, or of a silicide or an aluminide.", "Against the tabulated enthalpies of 26 whole reactions of 12 precursors (halides, carbonyls and RuO₄), for each molecule of precursor, the mean absolute error was 1.57 eV (47% of the mean size) in rev-vdW-DF2, 1.59 (47%) in r²SCAN+rVV10, 1.94 (57%) in optB88-vdW and 1.76 (52%) in RPBE. Every one was too far uphill in every method, so the methods' spread doesn't show this error. VASP repeated three of them in all but RPBE, and was a further 0.05 to 0.36 eV uphill (2% to 13% of the error). In rev-vdW-DF2, 93 differences between them of over 0.3 eV (5.1 on average) were 15% off, and 95% had the right sign. So rev-vdW-DF2 missed our pass mark (0.5 eV and 15%). For 3 that burn two precursors' ligands, the mean absolute error was 5.53 eV (8.9% of the mean size) in rev-vdW-DF2, 4.46 (7.1%) in r²SCAN+rVV10, 5.67 (9.1%) in optB88-vdW and 4.88 (7.8%) in RPBE. So rev-vdW-DF2 missed our pass mark (the same).", "Against 15 barriers of small molecules on Ru, Rh, Ir and NiAl, derived from measurements (three are those of functionals that match molecular beams, one of them RPBE), the mean absolute error was 0.41 eV (46% of the mean size) in rev-vdW-DF2, 0.50 (55%) in r²SCAN+rVV10, 0.35 (39%) in optB88-vdW and 0.16 (18%) in RPBE. On average rev-vdW-DF2 put the 7 from the gas 0.56 eV (77%) too low, the 5 splittings on the surface 0.29 eV (31%) too low and the 3 recombinations 0.28 eV (22%) too high. In rev-vdW-DF2, 29 differences between them of over 0.2 eV (0.87 on average) were 58% off, and 86% had the right sign. So rev-vdW-DF2 missed our pass mark (0.2 eV and 25%, with differences under 50% off and 85% right in sign). RPBE met it. Trends between faces are barely tested. No measured case had a halogen, a precursor or a large ligand, or was on Mo or a silicide.", "Against 9 binding energies of H, O and small molecules on Ru, Rh and Ir, derived from measurements, the mean absolute error was 0.33 eV (29% of the mean size) in rev-vdW-DF2, 0.49 (43%) in r²SCAN+rVV10, 0.33 (29%) in optB88-vdW and 0.29 (25%) in RPBE. In rev-vdW-DF2, all of them were too strong. RPBE's error is mostly that of NH₃ and two alkanes, which it binds too weakly or not at all. In rev-vdW-DF2, 7 differences between them of over 0.2 eV (0.61 on average) were 25% off, and 100% had the right sign. So rev-vdW-DF2 missed our pass mark (0.2 eV and 25%, with differences under 50% off and 85% right in sign). Trends between faces are barely tested. No measured case had a halogen, a precursor or a large ligand, or was on Mo or a compound."], "this_network": {"fragments": 48, "steps": {"with a saddle": 53, "with no saddle on their lowest proposed path": 6, "with an estimated top": 5, "dropped, since a fragment of theirs falls apart by itself": 2, "left out for want of a value": 2}, "layers": 8, "left_out": ["SiHBr3* → SiHBr2* + Br*", "SiCl* + H* → HCl* + Si*"]}, "how_steps_are_given": "Each functional's list is the reaction energy and the barrier (electronic, in eV), and log10 of the rate constant per second at 200, 300 and 400 °C. All are for the bare face, and count from reactants that lie apart, so crowding changes them. A rate is the constant times each reactant's coverage, and a landing's is for one site at its dose's pressure. The bonds and the prefactor are rev-vdW-DF2's, and the prefactor goes with the electronic barrier at 300 °C. The lists of fastest steps rank only scissions, chosen transfers and desorption, and not additions or most other reverse steps, which may be faster.", "cycle": {"simulation": "rev-vdW-DF2's at 400 °C", "outcome": "no growth of TiSi2", "route": "A closed route for one unit of film, which doesn't run at any useful rate. It's pieced together from the commonest steps in any of that simulation's cycles, with a preference for taking up a co-reactant and for ordinary by-products.", "net": {"reaction": "TiBr4(g) + 4 SiH2Cl2(g) → TiSi2(s) + 2 SiBr2(g) + 8 HCl(g)", "electronic energy, and free energy at 200, 300 and 400 °C with each gas at 1 bar, in eV": {"rev-vdW-DF2": [8.73, 5.39, 4.75, 4.1], "r²SCAN+rVV10": [9.9, 6.57, 5.92, 5.27], "optB88-vdW": [9.51, 6.18, 5.53, 4.88], "RPBE": [8.62, 5.29, 4.64, 3.99]}, "agreement": "The functionals agree on the sign at 300 °C, where they differ by up to 1.28 eV, or 25% of its mean size.", "by_other_methods": {"about": "Enthalpy at 298 K, partly from measurement. The gases and the solid's free atoms are in each method, in Gaussians, with rev-vdW-DF2's vibrations. The atoms condense by their elements' measured enthalpies of sublimation (CRC Handbook, 2000), and a compound forms from its elements in rev-vdW-DF2. It has no spin–orbit coupling, whose lowering of a heavy atom would put deposition further downhill. No rate or simulation uses it. Against the tabulated enthalpies of 12 reductions of gaseous halides and oxides by H₂, the mean absolute error was 0.46 eV (20% of the mean size) in ωB97M-V, 0.55 (23%) in ωB97M(2) and 0.35 (15%) in CCSD(T). So ωB97M-V missed our pass mark (0.5 eV and 15%). On the 26 reactions by which the slabs' methods were checked, the mean absolute error was 0.72 eV (21% of the mean size) in ωB97M-V, 0.85 (25%) in ωB97M(2) and 0.32 (9.4%) in CCSD(T). On the 3 that burn ligands, the mean absolute error was 1.68 eV (2.7% of the mean size) in ωB97M-V, 1.68 (2.7%) in ωB97M(2) and 0.32 (2.1%) in CCSD(T) (on the 1 that gave a value). No scored case had Rh or Ir.", "enthalpy_at_25_°C_eV": {"CCSD(T)": 8.37, "ωB97M-V": 7.84, "ωB97M(2)": 8.49}}}, "doses": [{"dose": "TiBr4", "sum": "TiBr4(g) + 4 Si* → TiSi2(s) + 2 SiBr2(g)", "steps": [{"step": "TiBr4(g) → TiBr4*", "rev-vdW-DF2": [-0.99, 0.0, 3.6, 3.6, 3.5], "r²SCAN+rVV10": [-0.97, 0.0, 3.6, 3.6, 3.5], "optB88-vdW": [-0.98, 0.0, 3.6, 3.6, 3.5], "RPBE": [0.54, 0.54, -6.7, -5.5, -4.5]}, {"step": "TiBr4* + Si* → TiBr3* + SiBr*", "rev-vdW-DF2": [-0.18, 8.9, 9.5, 10.0], "r²SCAN+rVV10": [-0.07, 0.43, 7.9, 8.7, 9.3], "optB88-vdW": [-0.03, 0.41, 8.2, 8.9, 9.5], "RPBE": [-0.18, 0.23, 10.1, 10.5, 10.8], "bonds_at_the_saddle": "Ti–Br 2.56 Å, Br–Si 2.84 Å", "log10_prefactor": 12.5}, {"step": "TiBr3* → TiBr2* + Br*", "rev-vdW-DF2": [-0.04, 0.14, 10.8, 11.0, 11.2], "r²SCAN+rVV10": [-0.09, 0.12, 11.0, 11.2, 11.4], "optB88-vdW": [-0.06, 0.08, 11.4, 11.5, 11.6], "RPBE": [-0.25, 0.0, 13.0, 13.0, 12.9], "bonds_at_the_saddle": "Ti–Br 3.10 Å", "log10_prefactor": 12.3}, {"step": "TiBr2* → TiBr* + Br*", "rev-vdW-DF2": [0.16, 0.33, 8.8, 9.4, 9.8], "r²SCAN+rVV10": [0.17, 0.39, 8.2, 8.9, 9.4], "optB88-vdW": [0.17, 0.33, 8.7, 9.4, 9.8], "RPBE": [0.02, 0.28, 9.3, 9.8, 10.2], "bonds_at_the_saddle": "Ti–Br 3.43 Å", "log10_prefactor": 12.3}, {"step": "TiBr* → Ti* + Br*", "rev-vdW-DF2": [1.04, 1.04, 1.9, 3.7, 4.9], "r²SCAN+rVV10": [1.01, 1.01, 2.1, 3.9, 5.1], "optB88-vdW": [1.09, 1.09, 1.4, 3.5, 4.8], "RPBE": [1.14, 1.14, 0.9, 3.1, 4.7], "bonds_at_the_saddle": "Ti–Br 4.14 Å", "log10_prefactor": 12.8}, {"step": "Br* + Si* → SiBr*", "rev-vdW-DF2": [0.06, 0.33, 9.3, 9.9, 10.3], "r²SCAN+rVV10": [0.11, 0.48, 7.7, 8.6, 9.3], "optB88-vdW": [0.11, 0.33, 9.3, 9.9, 10.3], "RPBE": [0.06, 0.39, 8.7, 9.4, 9.9], "bonds_at_the_saddle": "Si–Br 2.71 Å", "log10_prefactor": 12.8}, {"step": "SiBr* + Br* → SiBr2*", "times": "2", "rev-vdW-DF2": [0.01, 0.51, 7.2, 8.2, 8.9], "r²SCAN+rVV10": [-0.03, 0.5, 7.4, 8.3, 9.0], "optB88-vdW": [-0.09, 0.41, 8.4, 9.1, 9.7], "RPBE": [-0.07, 0.35, 8.9, 9.6, 10.1], "bonds_at_the_saddle": "Br–Si 3.35 Å", "log10_prefactor": 12.7}, {"step": "SiBr2* → SiBr2(g)", "times": "2", "rev-vdW-DF2": [2.04, 2.04, -3.7, -0.1, 2.4], "r²SCAN+rVV10": [2.28, 2.28, -6.3, -2.3, 0.5], "optB88-vdW": [1.99, 1.99, -3.2, 0.3, 2.7], "RPBE": [1.27, 1.27, 4.5, 6.6, 8.1], "log10_prefactor": 17.8}, {"step": "Ti* → Ti(s)", "reaction_energy_eV": {"rev-vdW-DF2": 0.23, "r²SCAN+rVV10": 0.38, "optB88-vdW": 0.22, "RPBE": 0.28}}, {"step": "1/2 Ti(s) + Si* → 1/2 TiSi2(s)", "times": "2", "reaction_energy_eV": {"rev-vdW-DF2": -1.08, "r²SCAN+rVV10": -1.14, "optB88-vdW": -1.0, "RPBE": -1.03}}]}, {"dose": "SiH2Cl2", "sum": "4 SiH2Cl2(g) → 8 HCl(g) + 4 Si*", "steps": [{"step": "SiH2Cl2(g) → SiH2Cl2*", "times": "4", "rev-vdW-DF2": [-0.46, 0.0, 4.9, 4.9, 4.8], "r²SCAN+rVV10": [-0.47, 0.0, 4.9, 4.9, 4.8], "optB88-vdW": [-0.42, 0.0, 4.9, 4.9, 4.8], "RPBE": [0.35, 0.35, -2.3, -1.5, -0.9]}, {"step": "SiH2Cl2* → SiHCl2* + H*", "times": "4", "note": "Its lowest proposed path had no saddle. Any further barrier is the height of a pose on that path over the lowest one.", "rev-vdW-DF2": [-0.51, 0.0, 12.7, 12.7, 12.6], "r²SCAN+rVV10": [-0.47, 0.0, 12.7, 12.7, 12.6], "optB88-vdW": [-0.53, 0.0, 12.9, 12.8, 12.8], "RPBE": [-0.44, 0.0, 13.0, 13.1, 13.1], "log10_prefactor": 12.7}, {"step": "SiHCl2* → SiHCl* + Cl*", "times": "4", "rev-vdW-DF2": [-0.05, 0.17, 10.8, 11.1, 11.3], "r²SCAN+rVV10": [-0.09, 0.2, 10.5, 10.9, 11.1], "optB88-vdW": [0.01, 0.18, 10.7, 11.0, 11.2], "RPBE": [-0.09, 0.1, 11.5, 11.7, 11.8], "bonds_at_the_saddle": "Cl–Si 2.88 Å", "log10_prefactor": 12.6}, {"step": "SiHCl* → SiCl* + H*", "times": "4", "rev-vdW-DF2": [0.04, 0.51, 7.9, 8.8, 9.4], "r²SCAN+rVV10": [0.12, 0.65, 6.5, 7.6, 8.4], "optB88-vdW": [0.15, 0.63, 6.7, 7.7, 8.5], "RPBE": [0.22, 0.7, 5.9, 7.1, 8.0], "bonds_at_the_saddle": "Si–H 2.32 Å", "log10_prefactor": 13.3}, {"step": "SiCl* → Cl* + Si*", "times": "4", "rev-vdW-DF2": [0.04, 0.44, 8.3, 9.1, 9.7], "r²SCAN+rVV10": [-0.01, 0.55, 7.1, 8.1, 8.8], "optB88-vdW": [-0.01, 0.38, 8.9, 9.6, 10.1], "RPBE": [0.04, 0.5, 7.6, 8.5, 9.2], "bonds_at_the_saddle": "Si–Cl 2.59 Å", "log10_prefactor": 12.9}, {"step": "Cl* + H* → HCl*", "times": "8", "rev-vdW-DF2": [1.05, 1.14, 1.3, 3.4, 4.8], "r²SCAN+rVV10": [1.13, 1.21, 0.6, 2.8, 4.3], "optB88-vdW": [1.04, 1.16, 1.2, 3.3, 4.7], "RPBE": [0.82, 1.04, 2.4, 4.3, 5.6], "bonds_at_the_saddle": "Cl–H 1.44 Å", "log10_prefactor": 13.4}, {"step": "HCl* → HCl(g)", "times": "8", "rev-vdW-DF2": [0.23, 0.23, 11.9, 12.1, 12.3], "r²SCAN+rVV10": [0.23, 0.23, 11.9, 12.1, 12.3], "optB88-vdW": [0.26, 0.26, 11.5, 11.9, 12.1], "RPBE": [-0.03, 0.0, 13.0, 13.1, 13.1], "log10_prefactor": 14.1}]}]}, "competing_reactions": {"fastest_steps_of_each_reactant_and_ligand": {"TiBr4*": [{"step": "TiBr4* → TiBr3* + Br*", "rev-vdW-DF2": [-0.23, 0.22, 10.1, 10.5, 10.8], "r²SCAN+rVV10": [-0.18, 0.26, 9.6, 10.1, 10.5], "optB88-vdW": [-0.14, 0.23, 10.0, 10.4, 10.7], "RPBE": [-0.25, 0.14, 10.9, 11.2, 11.4], "bonds_at_the_saddle": "Ti–Br 3.61 Å", "log10_prefactor": 12.5}, {"step": "TiBr4* + Si* → TiBr3* + SiBr*", "values": "as above"}, {"step": "TiBr4* → TiBr4(g)", "rev-vdW-DF2": [0.99, 0.99, 7.1, 8.7, 9.8], "r²SCAN+rVV10": [0.97, 0.97, 7.2, 8.9, 10.0], "optB88-vdW": [0.98, 0.98, 7.1, 8.8, 9.9], "RPBE": [-0.54, 0.0, 13.0, 13.1, 13.1], "log10_prefactor": 17.4}], "SiH2Cl2*": [{"step": "SiH2Cl2* → SiHCl2* + H*", "values": "as above"}, {"step": "SiH2Cl2* → SiH2Cl2(g)", "rev-vdW-DF2": [0.46, 0.46, 11.5, 12.3, 12.8], "r²SCAN+rVV10": [0.47, 0.47, 11.5, 12.2, 12.8], "optB88-vdW": [0.42, 0.42, 12.0, 12.7, 13.1], "RPBE": [-0.35, 0.0, 13.0, 13.1, 13.1], "log10_prefactor": 16.3}, {"step": "SiH2Cl2* → SiH2Cl* + Cl*", "note": "Its top isn't a converged saddle, but is held where a learned potential's was.", "rev-vdW-DF2": [-0.31, 0.13, 11.1, 11.4, 11.5], "r²SCAN+rVV10": [-0.25, 0.17, 10.6, 10.9, 11.2], "optB88-vdW": [-0.33, 0.17, 10.7, 11.0, 11.2], "RPBE": [-0.28, 0.12, 11.2, 11.4, 11.6], "log10_prefactor": 12.5}]}, "the_precursor_alone": {"about": "One dose and purge of the precursor on the clean face at 400 °C, in rev-vdW-DF2's simulation.", "gases_given_off_less_taken_up_per_nm2": {"TiBr3(g)": 1.5, "TiBr4(g)": -1.2}, "left_on_each_nm2": {"Si*": 5.3}, "one_of_its_routes": "1/3 TiSi2(s) + TiBr4(g) → 4/3 TiBr3(g) + 2/3 Si*", "steps": [{"step": "TiBr4(g) → TiBr4*", "values": "as above"}, {"step": "TiBr4* → TiBr3* + Br*", "values": "as above"}, {"step": "TiBr3* → TiBr3(g)", "times": "4/3", "rev-vdW-DF2": [2.2, 2.2, -5.3, -1.4, 1.3], "r²SCAN+rVV10": [1.97, 1.97, -2.8, 0.7, 3.1], "optB88-vdW": [2.09, 2.09, -4.1, -0.4, 2.2], "RPBE": [0.75, 0.75, 10.2, 11.4, 12.2], "log10_prefactor": 18.0}, {"step": "1/2 TiSi2(s) → 1/2 Ti(s) + Si*", "times": "2/3", "reaction_energy_eV": {"rev-vdW-DF2": 1.08, "r²SCAN+rVV10": 1.14, "optB88-vdW": 1.0, "RPBE": 1.03}}, {"step": "Ti(s) → Ti*", "times": "1/3", "reaction_energy_eV": {"rev-vdW-DF2": -0.23, "r²SCAN+rVV10": -0.38, "optB88-vdW": -0.22, "RPBE": -0.28}}, {"step": "Ti* + Br* → TiBr*", "times": "1/3", "rev-vdW-DF2": [-1.04, 0.0, 12.9, 12.8, 12.7], "r²SCAN+rVV10": [-1.01, 0.0, 12.9, 12.8, 12.7], "optB88-vdW": [-1.09, 0.0, 13.0, 13.0, 12.9], "RPBE": [-1.14, 0.0, 13.0, 13.1, 13.1], "bonds_at_the_saddle": "Ti–Br 4.14 Å", "log10_prefactor": 12.8}, {"step": "TiBr* + Br* → TiBr2*", "times": "1/3", "rev-vdW-DF2": [-0.16, 0.17, 10.6, 10.9, 11.2], "r²SCAN+rVV10": [-0.17, 0.22, 10.1, 10.5, 10.8], "optB88-vdW": [-0.17, 0.16, 10.7, 11.0, 11.2], "RPBE": [-0.02, 0.26, 9.7, 10.2, 10.5], "bonds_at_the_saddle": "Ti–Br 3.43 Å", "log10_prefactor": 12.4}, {"step": "TiBr2* + Br* → TiBr3*", "times": "1/3", "rev-vdW-DF2": [0.04, 0.18, 10.3, 10.7, 10.9], "r²SCAN+rVV10": [0.09, 0.2, 10.1, 10.5, 10.7], "optB88-vdW": [0.06, 0.15, 10.7, 11.0, 11.2], "RPBE": [0.25, 0.25, 10.3, 10.8, 11.0], "bonds_at_the_saddle": "Ti–Br 3.10 Å", "log10_prefactor": 12.2}]}, "by_thermodynamics": {"about": "Each reactant's most favourable overall reaction by itself or with the film, whatever its rate, among the calculated solids and this network's gases, by rev-vdW-DF2's free energy at 300 °C.", "TiBr4": "none", "SiH2Cl2": {"reaction": "1/2 TiSi2(s) + SiH2Cl2(g) → 2 Si(s) + 1/2 TiCl4(g) + H2(g)", "electronic energy, and free energy at 200, 300 and 400 °C with each gas at 1 bar, in eV": {"rev-vdW-DF2": [-0.24, -0.46, -0.5, -0.54], "r²SCAN+rVV10": [-0.2, -0.42, -0.46, -0.5], "optB88-vdW": [-0.43, -0.65, -0.69, -0.73], "RPBE": [-0.13, -0.35, -0.39, -0.43]}, "agreement": "The functionals agree on the sign at 300 °C, where they differ by up to 0.30 eV, or 59% of its mean size."}}, "decomposition_in_the_gas": {"method": "Single points in Gaussian bases in our DFT code, on PBE0-D3(BJ) structures, for the single steps that a search with the learned potential OrbMol-v2 found likeliest. Saddles have transition-state theory's rates, and bonds that break without one a ceiling, from rejoining at every collision. The rates are for 10 Pa of the vapour in 100 Pa of N2, and are forward ones alone, so less is lost where the products rejoin. Surfaces, chains and routes of several steps aren't counted, and can be far faster. Against 5 measured rates of silanes' and aluminium alkyls' eliminations at high pressure, the rates were off by a mean factor of 18.1 in ωB97M-V, 19.8 in PBE0-D3(BJ) and 86.0 in r²SCAN-D4. As free-energy barriers, in ωB97M-V, 8 differences between them of over 0.2 eV (0.68 on average) were 29% off, and 100% had the right sign. So ωB97M-V missed our pass mark (tenfold, with differences under 50% off and 85% right in sign). No transition metal's rate was checked, nor the slowing at low pressure. These rates aren't in the simulation.", "TiBr4": {"fastest_at_400_°C": "TiBr4 → TiBr3 + Br", "doubts": ["Some of these results are doubtful; see the notes after them."], "log10 of a ceiling on the calculated channels' forward rate per second at 200, 300 and 400 °C": {"ωB97M-V": [-13.8, -9.1, -5.9], "PBE0-D3(BJ)": [-16.9, -11.6, -7.9], "r²SCAN-D4": [-20.5, -14.4, -10.3], "ωB97M(2)": [-18.9, -13.2, -9.3], "CCSD(T)": [-18.2, -12.6, -8.8]}, "notes_on_the_results": {"doubts": ["ωB97M-V's energy of TiBr4 → TiBr3 + Br is 44 kJ/mol below CCSD(T)'s 334 (both electronic), so the main value is unsure."]}}, "SiH2Cl2": {"fastest_at_400_°C": "SiH2Cl2 → SiHCl + HCl", "log10 of the calculated channels' forward rate per second at 200, 300 and 400 °C": {"ωB97M-V": [-18.9, -13.3, -9.4], "PBE0-D3(BJ)": [-17.4, -12.1, -8.4], "r²SCAN-D4": [-18.2, -12.7, -8.9], "ωB97M(2)": [-19.7, -14.0, -10.0], "CCSD(T)": [-19.3, -13.6, -9.7]}}}}, "simulated_growth": {"about": "Simulated every 25 °C. Growth is the metal's atoms a nm² in the last cycle, and counts from 0.15. It's unlimited, as in chemical vapour deposition, if it's over 30 or if a dose of the precursor by itself still deposits over a quarter as much after 200 to 1,900 s of it, on the shared steps, which lack any traps or routes that this cycle's add. That deposit may then still be changing, by tenfold or more. What one reactant deposits otherwise is named at about that share, and etching is a net loss of the metal. Such rates assume an endless supply of gas. Self-limited growth needn't be saturated, since the cycle may clear the residues that stop a reactant by itself. A window is where growth is self-limited, the metal's share of the deposit is within 9 at.% of the film's, the precursor doesn't go on depositing with its residues, and no foreign solid is named. One is named only if it's favoured at the end of every dose (in unlimited growth, of the precursor's), among the elements and the incomplete set of compounds, nearly all binary, that were calculated. The face also has to hold over one atom a nm² of each of its foreign elements, even if only in whole ligands, so a solid may be favoured within a window too. Of several, the one that gains most for each of its atoms is named, though another may be more stable. All four functionals put every checked deposition from a halide, a carbonyl or RuO4 too far uphill, by about half of its enthalpy's mean size, so a lack of growth, or etching, may be false even where they agree.", "doubt": "Near or below the simulated amounts of Si*, DFT's layers rebuild the face or react, so their saturation is unsure, and a real face may go on reacting.", "rev-vdW-DF2": {"outcomes": {"50 to 400 °C": "no growth of TiSi2", "425 to 525 °C": "etching", "550 to 650 °C": "etching; a dose converts or removes nearly all of the main solid within reach, so the amounts may depend on that assumed depth"}, "°C": [100, 150, 200, 250, 300, 350, 400], "Ti in a cycle": [0, 0, 0.0051, 0, 0, -0.01, -0.09], "Si in a cycle": [0, 0, 0.01, 0.0081, 0, -0.02, -0.18], "Ti from the precursor alone": [0, 0, 0, 0, -0.0091, "etches all within reach", "etches all within reach"], "at_400_°C_where_the_cycles_give_no_growth": {"left_on_each_nm2": {"Si*": 8.9}}}, "r²SCAN+rVV10": {"outcomes": {"50 to 350 °C": "no growth of TiSi2", "375 to 475 °C": "etching", "500 to 650 °C": "etching; a dose converts or removes nearly all of the main solid within reach, so the amounts may depend on that assumed depth"}, "°C": [100, 150, 200, 250, 300, 350, 400], "Ti in a cycle": [0, 0, 0, 0, 0, -0.087, -0.5], "Si in a cycle": [0, 0, 0, 0, 0.0062, -0.17, -1.0], "Ti from the precursor alone": [0, 0, 0, -0.022, "etches all within reach", "etches all within reach", "etches all within reach"], "at_350_°C_where_the_cycles_give_no_growth": {"left_on_each_nm2": {"Si*": 8.9, "Br*": 1.9}}}, "optB88-vdW": {"outcomes": {"50 to 375 °C": "no growth of TiSi2", "400 to 475 °C": "etching", "500 to 650 °C": "etching; a dose converts or removes nearly all of the main solid within reach, so the amounts may depend on that assumed depth"}, "°C": [100, 150, 200, 250, 300, 350, 400], "Ti in a cycle": [0, 0, 0, 0, 0, -0.032, -0.2], "Si in a cycle": [0, 0, 0.0079, 0, -0.0091, -0.064, -0.41], "Ti from the precursor alone": [0, 0, 0, 0, -0.022, "etches all within reach", "etches all within reach"], "at_375_°C_where_the_cycles_give_no_growth": {"left_on_each_nm2": {"Si*": 8.9}}}, "RPBE": {"outcomes": {"50 to 650 °C": "no growth of TiSi2"}, "°C": [100, 150, 200, 250, 300, 350, 400], "Ti in a cycle": [0, 0, 0, 0, 0, 0, 0], "Si in a cycle": [0, 0, 0.007, 0, 0, 0, 0], "Ti from the precursor alone": [0, 0, 0, 0, 0, 0, 0], "at_400_°C_where_the_cycles_give_no_growth": {"left_on_each_nm2": {"Si*": 8.9}, "most_limiting_step": "None was confirmed. Making TiBr4* → TiBr3* + Br* ten times faster both ways raises the growth a few cycles later from -9.9e-06 to 6.5e-05, the most of 27 tried that pile up no residue, but that gain fades. Over the last 20 of 200 more cycles the mean growth is -1.4e-05 with that haste, and -8.1e-07 without. No other step was followed so long."}}, "rev-vdW-DF2, if every adsorbate crowds every other": {"50 to 400 °C": "no growth of TiSi2", "425 to 550 °C": "etching", "575 to 600 °C": "etching; a dose converts or removes nearly all of the main solid within reach, so the amounts may depend on that assumed depth", "625 °C": "etching", "650 °C": "no growth of TiSi2"}, "rev-vdW-DF2, if a metal atom can join or leave the film with one halogen, as at a kink": {"50 to 400 °C": "no growth of TiSi2", "425 to 525 °C": "etching", "550 to 650 °C": "etching; a dose converts or removes nearly all of the main solid within reach, so the amounts may depend on that assumed depth"}}, "one_simulated_cycle": {"about": "Cycle 4 of rev-vdW-DF2's simulation at 400 °C, on each nm². Only the largest amounts are given.", "doses": [{"dose": "TiBr4", "gases_given_off_less_taken_up": {"TiBr3(g)": 0.83, "TiBr4(g)": -0.74, "SiBr2(g)": 0.18}, "left_after_its_purge": {"Si*": 8.9, "Br*": 0.12}, "change_in_solids": {"TiSi2(s)": -0.09}}, {"dose": "SiH2Cl2", "gases_given_off_less_taken_up": {"SiH2Cl2(g)": -190, "SiCl2(g)": 190, "H2(g)": 190, "HBr(g)": 0.083, "HCl(g)": 0.029, "SiBr2(g)": 0.01}, "left_after_its_purge": {"Si*": 8.9}, "change_in_solids": {}}]}, "simulated_window_up_to_400_°C": {"rev-vdW-DF2": "none", "r²SCAN+rVV10": "none", "optB88-vdW": "none", "RPBE": "none", "agreement": "No functional has one.", "rev-vdW-DF2, if every adsorbate crowds every other": "none", "rev-vdW-DF2, if the steps whose tops weren't found have no barrier": "none", "rev-vdW-DF2, if a metal atom can join or leave the film with one halogen, as at a kink": "none"}}